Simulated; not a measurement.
{"formula": "TbTaO4", "space_group": "C2/c", "property": "point defect", "of": {"defect": "interstitial H"}, "method": {"name": "HSE06 supercell at one k-point, with the atoms held where r²SCAN left them after a search in PBEsol, and corrected for its size", "program": "VASP 6.6.1, with our DFT code for the band gap and the permittivities, and pydefect 0.10.1 for the correction", "known_error": "Hydrogen's levels were 0.09 eV from measured ones on average in eight semiconductors, though in wide gaps it came out deep where a shallow state is also seen."}, "notes": ["Charges from +1 to −1 were calculated, in a supercell of 60 atoms whose images lie 9.9 Å apart. There, at one mean-value k-point, away from Γ, VASP relaxed twelve defect structures with PBEsol, and then, with r²SCAN, the best at each charge that the defect held. A relaxation stops, often at its first step in the second functional, once it is predicted to gain under 4 meV more in the first or 8 meV in the second, and that gain is counted. One that runs out of steps may have up to 50 meV left. The size correction (after Kumagai and Oba) uses a static permittivity of 13 to 30 by axis.", "Only its likeliest places were calculated, so a lower one may have been missed. Only the nearest neighbours are listed, so longer bonds may be left out.", "In such a compound of Ta, HSE06's gap may be too wide as well as too narrow, and the levels' depths err with it.", "The remaining notes are on the crystal's structure and ground state.", "Tb is calculated as trivalent, with its 4f electrons held in the core, so their moment and levels are left out. Its PAW file is pslibrary's, regenerated with an added f projector that was set by agreement with VASP.", "Tb's filled 4f level can really lie above the anions' bands, and narrow the gap greatly.", "The gap in r²SCAN is usually too narrow, unless a real 4f level lies inside it.", "The ground state's values with spin–orbit coupling are our DFT code's without it, plus the changes that VASP finds in r²SCAN, since our DFT code can't add it with our PAW files that hold 4f electrons in the core."], "caution": "Some of these results are doubtful; see the notes after them.", "structure": {"cell": {"a": 7.01, "b": 10.995, "c": 5.07, "beta": 130.61}, "sites": [["Tb", "4e", 0, 0.1313, 0.25], ["Ta", "4e", 0, 0.6017, 0.25], ["O", "8f", 0.1564, 0.2905, 0.6602], ["O", "8f", 0.2421, 0.4686, 0.21]], "relaxed_in": "r²SCAN", "starting_structure": "a calculated one from the Materials Project"}, "values": {"host_band_gap_eV": 5.71, "stable_charges": [1, -1], "transition_levels": [{"charges": "+1/-1", "above_valence_band_eV": 4.13, "below_conduction_band_eV": 1.58}]}, "ground_state": {"method": "r²SCAN", "program": "our DFT code", "energy_above_hull_meV_per_atom": 0, "magnetic_order_without_4f_moments": "none"}, "notes_on_the_results": {"notes": ["VASP then ran HSE06 on four of the defect's structures and on the perfect cell, with the atoms held. Those are the states that were stable in r²SCAN or might become so, and the hybrid hasn't tested any other charge. The valence-band top is the perfect cell's highest level, moved by r²SCAN's step from its k-point to the true top, and the gap of 5.7 eV is HSE06's by our DFT code. These values leave out spin–orbit coupling, which narrows the ground state's gap by 0.04 eV. The 4f electrons of Tb are held in the core, so any band edge, level or trapping that they would bring is left out.", "As the Fermi level rises through the gap, the defect's charge goes from +1 to −1. (+1/−1) lies 4.13 eV above the valence-band top and 1.58 eV below the conduction-band bottom. It takes more than one electron at once (negative U), and there the charge 0 lies 0.76 eV higher.", "Counting from the valence-band top, the study from r²SCAN's energies, in the same gap, has (+1/−1) at 4.03 eV.", "At a charge of +1, it has 1 O at 1.02 Å. At a charge of −1, it has 1 Ta at 1.81 Å, 2 O at 2.13 to 2.15 Å and 1 Tb at 2.16 Å.", "Another form of this crystal is 4 meV per atom lower, so this one may be unstable to a distortion that this supercell can't hold."]}, "run_times": {"this_property": ["Our DFT code, r²SCAN single point (12 atoms, 75 k-points): 6 s on 4 vCPUs (AMD EPYC).", "Our DFT code, HSE06 single point with band energies (12 atoms, 45 k-points, bands at 5 k-points): 50 s on 16 vCPUs (AMD EPYC).", "Our DFT code, r²SCAN single point with band energies (12 atoms, 128 k-points, bands at 4 k-points): 6 s on 4 vCPUs (AMD EPYC).", "Our DFT code, r²SCAN DFPT Γ-point phonons, permittivity and Born charges with their ground state (12 atoms, 75 k-points, 144-point k-mesh for the field's response in a reduced basis, 672-point k-mesh for the sum of the electric susceptibility): 3.7 min on 16 vCPUs (AMD EPYC).", "pydefect, finite-size charge corrections, 21 runs: 2 s each on 4 vCPUs, summing to 42 s.", "Its runs, timed or not, include those on the perfect crystal, and the semilocal search for the defect's structures."]}}